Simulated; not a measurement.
{"formula": "CaAg11Zn", "space_group": "C2/m", "property": "relaxed structure and formation energy", "method": {"name": "r²SCAN", "program": "dft", "known_error": "On alloys and other crystals with few anions or none in our tests, it missed measured formation enthalpies by 0.05 eV per atom and volumes by 1.5% on average. Its competing phases and elements may have used any of our builds. Put on one zero, their energies agreed within 0.13 meV per atom in nine of ten, but about one magnetic run in fifty ended in another state."}, "notes": ["A learned potential took the relaxation's first steps, and DFT finished it. No distortion of lower symmetry was looked for, except any that an order of spins or orbitals brings, so the crystal may be unstable against one.", "The hull is built from a list of measured and predicted phases of these elements, in the same method. Most of those were relaxed by a learned potential and then loosely by DFT, which in a few left the potential's cell as it was.", "In our tests the cohesive energies of 22 transition metals missed by 0.4 eV per atom on average, and a compound carries its elements' errors in proportion.", "The states at the Fermi level are averaged over about 0.1 eV.", "A label such as Ag1 counts that element's sites, in the structure's order.", "The formation energy is relative to fcc Ca, fcc Ag and hcp Zn.", "Our list of phases has no other structure of this formula, so none was compared."], "structure": {"cell": {"a": 5.402, "b": 13.406, "c": 7.116, "beta": 110.1}, "sites": [["Ca", "2a", 0, 0, 0], ["Ag", "2c", 0, 0, 0.5], ["Ag", "4e", 0.25, 0.25, 0], ["Ag", "8j", 0.0968, 0.3932, 0.2212], ["Ag", "8j", 0.1655, 0.1757, 0.3533], ["Zn", "2d", 0, 0.5, 0.5]], "relaxed_in": "r²SCAN", "before_relaxation": {"source": "a calculated one from the Alexandria database", "space_group": "C2/m", "cell": {"a": 5.454, "b": 13.514, "c": 7.241, "beta": 110.35}, "sites": [["Ca", "2a", 0, 0, 0], ["Ag", "2c", 0, 0, 0.5], ["Ag", "4e", 0.25, 0.25, 0], ["Ag", "8j", 0.0984, 0.3933, 0.2211], ["Ag", "8j", 0.1673, 0.1757, 0.3528], ["Zn", "2d", 0, 0.5, 0.5]]}}, "values": {"formation_energy_eV_per_atom": -0.073, "energy_above_hull_meV_per_atom": 19, "cohesive_energy_eV_per_atom": 2.77, "band_gap_eV": 0.0, "states_at_fermi_level_per_eV_per_atom": 0.29, "unenhanced_sommerfeld_coefficient_mJ_per_K2_per_mol_of_atoms": 0.69, "density_g_per_cm3": 8.87, "volume_Å3_per_atom": 18.61, "magnetic_order": "none", "dimensions_of_bonding": 3, "is_polar": false, "nearest_neighbours_Å": {"Ag–Zn": 2.64, "Ag–Ag": 2.7, "Ca–Ag": 3.34}, "neighbours": {"Ca": "18 Ag at 3.34 to 3.61 Å and 2 Zn at 3.65 Å", "Ag1": "2 Zn at 2.70 Å, 8 Ag (4 at 2.79 and 4 at 2.84 Å) and 2 Ca at 3.56 Å [icosahedron]", "Ag2": "10 Ag at 2.70 to 2.91 Å and 2 Ca at 3.61 Å [icosahedron]", "Ag3": "1 Zn at 2.64 Å, 9 Ag at 2.76 to 3.05 Å and 2 Ca at 3.38 and 3.41 Å [distorted icosahedron]", "Ag4": "11 Ag at 2.80 to 3.36 Å, 1 Zn at 2.93 Å and 1 Ca at 3.34 Å", "Zn": "10 Ag (4 at 2.64, 2 at 2.70 and 4 at 2.93 Å) and 2 Ca at 3.65 Å [icosahedron]"}, "lowest_mixture_of_other_formulas": [{"formula": "Ag", "share_of_atoms": 0.49}, {"formula": "Ca2Ag7", "space_group": "Cmcm", "share_of_atoms": 0.26, "formation_energy_eV_per_atom": -0.218, "structure_is_from": "the Materials Project"}, {"formula": "CaAg8Zn4", "space_group": "I4/mmm", "share_of_atoms": 0.25, "formation_energy_eV_per_atom": -0.14, "structure_is_from": "OQMD"}], "energy_above_that_mixture_meV_per_atom": 19}, "notes_on_the_results": {"notes": ["The relaxed crystal is itself among the listed phases, one from Alexandria.", "No lower state came from starting with parallel spins."]}, "run_times": {"relaxation_and_ground_state": ["The learned potential PET-MAD, first guess at the structure, which DFT may not use (13 atoms): 10 s on 4 vCPUs (Intel Xeon).", "r²SCAN single point, 2 runs (13 atoms): 18 s (40 k-points, spin-polarised) and 19 s (160 k-points, light settings) on 4 vCPUs (AMD EPYC).", "r²SCAN single point, 3 runs (13 atoms): from 12 s (160 k-points, spin-polarised, light settings) to 18 s (420 k-points) on 16 vCPUs (AMD EPYC), summing to 44 s.", "r²SCAN relaxation, 2 runs (13 atoms): 23 s (192 k-points, 6 steps) and 26 s (420 k-points, 4 steps) on 16 vCPUs (AMD EPYC).", "r²SCAN single point with band energies (13 atoms, 240 k-points, bands at 294 k-points): 28 s on 16 vCPUs (AMD EPYC).", "Together these used 35 vCPU-minutes."]}}